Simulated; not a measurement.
{"formula": "NiHfF6", "space_group": "R-3", "property": "lattice thermal conductivity", "of": {"temperature_K": 300}, "method": {"name": "the phonons' Boltzmann equation with three-phonon, four-phonon and isotope scattering but none by spins, and wave-like tunnelling between branches, on forces from r²SCAN+U", "program": "The DFT code, phono3py 4.13 and FourPhonon 1.3, with our own scripts for the force constants", "known_error": "In our test of r²SCAN near 300 K on 44 crystals that are bonded in three dimensions, it lay typically 13% above single crystals' measured values and 50% above polycrystals', and one in ten was off by a factor of 2. None of those was a metal or a magnet, or held hydrogen."}, "notes": ["The crystal is taken as perfectly ordered, and any mixing of its elements on one kind of site, as in a solid solution, would usually lower the conductivity, and greatly if their masses differ widely.", "The conductivity is a mean over directions, for the perfect lattice as it is at 0 K, whether or not that survives to this temperature.", "The force constants were fitted to the forces in 84 randomly displaced supercells, with Born charges found by perturbation theory with PBEsol+U, on the crystal as relaxed in that, with a U of 6.2 eV on Ni.", "The strongest bonds set the cubic forces' share, which says little of a loosely held atom.", "The carriers' medians are weighted by the heat that each mode carries, and that of the free path needn't be the product of the other two. These medians follow whichever modes still carry the heat, so more scattering can raise them.", "Branches are counted from the lowest at each wavevector.", "The phonons' mesh has 1,089 wavevectors, and a listed mode's share of the heat is that of all its equivalent wavevectors together. The modes nearest Γ also stand for the longer waves that the mesh misses, so their shares, and those of the lowest frequencies, depend on the mesh. The four-phonon rates are sampled at random, so the lifetime and share of a mode that is scattered mostly that way can be far off.", "Tunnelling between branches is in the conductivity, and is left out of the shares of the heat and of the medians.", "The heat capacity and the diffusivity too are the vibrations' alone.", "Wavevectors q are in the reciprocal axes of the conventional cell.", "The values leave out spin–orbit coupling.", "The remaining notes are on the crystal's structure and ground state.", "In our tests on five chlorides and bromides, the gap in r²SCAN with a U was up to 1.5 eV too narrow. We have tested no fluoride, whose gap may be several eV too narrow.", "r²SCAN+U can choose the wrong magnetic order, or give one to a crystal that really has none."], "structure": {"cell": {"a": 5.307, "c": 13.925}, "sites": [["Ni", "3a", 0, 0, 0], ["Hf", "3b", 0, 0, 0.5], ["F", "18f", -0.0011, 0.3951, 0.2498]], "relaxed_in": "r²SCAN+U (U = 2.4 eV on Ni)", "starting_structure": "a calculated one, made by putting other elements into a structure from the Materials Project or the Crystallography Open Database and relaxing it with the learned potential PET-OMat"}, "values": {"conductivity_W_per_m_K": 4.5, "conductivity_by_axis_W_per_m_K": {"a": 3.9, "b": 3.9, "c": 5.6}, "isotopically_pure_conductivity_W_per_m_K": 4.5, "conductivity_in_100_nm_grains_W_per_m_K": 3.7, "conductivity_by_axis_within_one_100_nm_grain_W_per_m_K": {"a": 3.4, "b": 3.4, "c": 4.4}, "frequency_below_which_heat_is_carried_in_100_nm_grains_cm-1": {"50%": 65, "90%": 194}, "percent_of_heat_by_the_lowest_three_branches_in_100_nm_grains": 79, "lattice_thermal_diffusivity_mm2_per_s": 1.8, "isochoric_heat_capacity_MJ_per_m3_K": 2.46, "heat_carriers": {"median_free_path_nm": 14, "median_speed_km_per_s": 2.4, "median_lifetime_ps": 5.7, "percent_of_heat_capacity_that_carries_half_the_heat": 3.2}, "frequency_below_which_heat_is_carried_cm-1": {"50%": 60, "90%": 174}, "percent_of_heat_by_frequency_cm-1": {"0 to 25": 13, "25 to 50": 24, "50 to 75": 30, "75 to 100": 15, "100 to 125": 2, "125 to 150": 3, "150 to 175": 3, "175 to 200": 2, "200 to 225": 2, "225 to 250": 2, "over 250": 3}, "percent_of_heat_by_branch": {"1": 33, "2": 30, "3": 20, "4": 1, "5": 1, "6": 2, "7 to 24": 13}, "modes_that_carry_the_most_heat": [{"branch": 2, "at": "q = (1/11, 0, 0)", "equivalent_wavevectors": 6, "frequency_cm-1": 17, "speed_km_per_s": 2.9, "lifetime_ps": 40, "percent_of_heat": 2.6}, {"branch": 1, "at": "q = (1/11, 0, 0)", "equivalent_wavevectors": 6, "frequency_cm-1": 13, "speed_km_per_s": 2.6, "lifetime_ps": 44, "percent_of_heat": 2.4}, {"branch": 2, "at": "q = (0, 1/11, 1/3)", "equivalent_wavevectors": 6, "frequency_cm-1": 23, "speed_km_per_s": 2.8, "lifetime_ps": 31, "percent_of_heat": 2.1}, {"branch": 3, "at": "q = (1/11, 0, 0)", "equivalent_wavevectors": 6, "frequency_cm-1": 22, "speed_km_per_s": 3.9, "lifetime_ps": 16, "percent_of_heat": 1.9}, {"branch": 3, "at": "q = (0, 0, 1/3)", "equivalent_wavevectors": 2, "frequency_cm-1": 30, "speed_km_per_s": 3.7, "lifetime_ps": 30, "percent_of_heat": 1.5}, {"branch": 1, "at": "q = (0, 1/11, 1/3)", "equivalent_wavevectors": 6, "frequency_cm-1": 20, "speed_km_per_s": 2.1, "lifetime_ps": 36, "percent_of_heat": 1.3}, {"branch": 1, "at": "q = (1/11, 0, 1/3)", "equivalent_wavevectors": 6, "frequency_cm-1": 18, "speed_km_per_s": 1.8, "lifetime_ps": 43, "percent_of_heat": 1.1}, {"branch": 3, "at": "q = (1/11, 0, 1/3)", "equivalent_wavevectors": 6, "frequency_cm-1": 37, "speed_km_per_s": 3.5, "lifetime_ps": 10, "percent_of_heat": 1.0}], "heat_capacity_weighted_anharmonic_linewidth_percent_of_frequency": 3.3, "cubic_forces_at_classical_thermal_displacements_percent_of_harmonic": 20, "four_phonon_percent_of_heat_carrying_phonons_scattering": 15, "tunnelling_percent_of_conductivity": 8}, "ground_state": {"method": "r²SCAN+U", "program": "dft", "energy_above_hull_meV_per_atom": 13, "magnetic_order": "antiferromagnetic"}, "notes_on_the_results": {"notes": ["The forces are those of the antiferromagnetic state that was calculated, at 0 K. Its spins then have less symmetry than the crystal, so the fit averages the force constants over their domains, and misses the harmonic forces by 0.3%. Heat that the spins carry is left out, and so is their scattering of phonons. That scattering would lower the lattice's part, above all where the spins are disordered. In our test at 300 K, MnF₂, MnO and MnTe, and NiO and Fe₂O₃ with a U, came out at 0.7 to 1.4 times their measured conductivities, but Cr₂O₃ at 3.4 times.", "The conductivity would be 17% higher without four-phonon scattering, and 1% lower in the relaxation-time approximation.", "Our own correction for the longest sound waves, which phono3py's mesh samples poorly, gives 7% of the conductivity.", "The grains' walls are taken to scatter every phonon. The conductivity in grains includes 0.35 W/(m K) of tunnelling, which was calculated again with the walls' scattering added to the modes' widths. The values by axis within one grain include tunnelling.", "Tunnelling isn't calculated again for the mean values without four-phonon scattering and with one isotope of each element, but is held at 0.35 W/(m K).", "By the fitted force constants, the lowest optical mode at Γ is 100 cm⁻¹, with 100% of its kinetic energy on F; and the lowest mode of the waves that double the cell, at q = (0, 1/2, 1), is 53 cm⁻¹, with 56% of its kinetic energy on Hf, 26% on F and 18% on Ni. A mode can be low because its atoms are heavy, so these shares needn't show which atom is held most loosely.", "A separate calculation of its harmonic spectrum, by frozen waves, found no imaginary mode at its own wavevectors."]}, "run_times": {"this_property": ["Drawing of randomly displaced supercells: 3 s on 4 vCPUs (AMD EPYC).", "r²SCAN+U single point, 88 runs (spin-polarised): from 12 s (64 atoms, 6 k-points) to 52 s (80 atoms, 2×2×2 k-mesh) on 16 vCPUs (AMD EPYC), summing to 39 min.", "PBEsol+U single point (16 atoms, 48 k-points, spin-polarised): 17 s on 4 vCPUs (AMD EPYC).", "PBEsol+U single point (16 atoms, 168 k-points, spin-polarised): 13 s on 16 vCPUs (AMD EPYC).", "PBEsol+U relaxation (16 atoms, 48 k-points, spin-polarised, 8 steps): 22 s on 16 vCPUs (Intel Xeon).", "PBEsol+U single point with band energies, 2 runs (16 atoms, 168 k-points, spin-polarised): 21 s (bands at 74 k-points) and 32 s (bands at 156 k-points) on 16 vCPUs (AMD EPYC).", "PBEsol+U DFPT permittivity and Born charges with their ground state (16 atoms, 32 k-points, further k-points of its own for the field's response, spin-polarised): 44 s on 16 vCPUs (AMD EPYC).", "phono3py and FourPhonon, phonon Boltzmann transport with three-phonon scattering and randomly sampled four-phonon processes, after a fit of force constants to given forces (8 atoms, 1,089 three-phonon q-points): 2.4 min on 16 vCPUs (Intel Xeon).", "Together these used 12 vCPU-hours."]}}